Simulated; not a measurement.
{"formula": "ScPdZn3", "space_group": "Pm-3m", "property": "Bader charges", "method": {"name": "r²SCAN, with Bader's analysis of the density", "program": "our DFT code", "known_error": "In our tests on over 100 crystals, our DFT code's and VASP's mean charges of an element differed by 0.01 e in the median, and by about 0.3 e at most, in perchlorates, where our DFT code's match a calculation with all the electrons."}, "notes": ["Sites are numbered by element in the order of the structure's list, and are given only where an element's atoms differ by 0.05 e or more.", "A Bader charge is not an oxidation state: in a salt it's usually smaller, and in an alloy it also counts how the atoms share the space.", "Our own script averages the atoms' charges, and gives any maximum of the density on a bond between two like atoms of a non-metal or metalloid to those atoms.", "Electrons between the atoms, as in an electride, count as an atom's unless the density has a maximum there."], "structure": {"cell": {"a": 6.223}, "sites": [["Sc", "3c", 0, 0.5, 0.5], ["Pd", "3d", 0.5, 0, 0], ["Zn", "1b", 0.5, 0.5, 0.5], ["Zn", "8g", 0.218, 0.218, 0.218]], "relaxed_in": "r²SCAN", "starting_structure": "a calculated one from the Alexandria database"}, "values": {"mean_charges_e": {"Sc": 1.55, "Pd": -1.05, "Zn": -0.17}, "charges_of_unlike_sites_e": {"Zn1": -0.54, "Zn2": -0.12}, "mean_basin_volumes_Å3": {"Sc": 11.4, "Pd": 19.9, "Zn": 16.3}}, "ground_state": {"method": "r²SCAN", "program": "our DFT code", "energy_above_hull_meV_per_atom": 8, "magnetic_order": "none"}, "run_times": {"this_property": ["Our DFT code, r²SCAN single point with Bader charges (15 atoms, 500 k-points): 33 s on 4 vCPUs (AMD EPYC)."]}}